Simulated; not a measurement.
{"series": "H and F, at the vacancy that O134 leaves in a stack of amorphous Al₂O₃ on amorphous InGa₃Zn₂O₈, and in stacks made from the same glass, by the channel's share of In among In and Ga", "what_changes": "the channel's share of In among In and Ga, and with it the glass's own bonds and built-in field, as it rearranged when its cations were replaced. So a change between members is partly an accident of this small cell, and needn't have the sign of the mean over a film", "about": "These values are gathered from the members' own records, and the series may have further members that aren't given here. A pair of members is compared in the methods that have both. The methods disagree on it if two put it in opposite orders, each by more than any stated margin, and it's otherwise too close to tell if one is within that margin. Signs are counted likewise. A percentage is null where the mean size is within the margin. Agreement between methods doesn't show that they're right.", "quantities": [{"quantity": "the binding energy against the free atoms or radicals, in eV, with the Fermi level at mid-gap in the material that each member names", "methods_and_checks": [{"for": ["50%: a vacancy of O, with amorphous InGaZnO₄"], "about": "Plane-wave PAW DFT, with waves that fade out about a cutoff of 510 eV and end at 561, the one k-point (¼, ¼, ¼) and 0.01 eV of Gaussian smearing. The meta-GGA r²SCAN and the screened hybrid HSE06 each relaxed all the atoms, at a fixed lattice. The learned potential PET-MAD proposed the forms. Each defect is in its lowest held charge, and a group such as OH is whole unless a note says otherwise. A layer's band edges are calculated apart, in the same functional on a k-mesh, and lined up by the potential at its inner atoms. They are the bulk material's, and lack a thin layer's confinement, though a monolayer's are those of the lone sheet. A crystal's have r²SCAN's shift from spin–orbit coupling, which nothing else has, and a glass's lie in the tails of its bands. Against 10 measured activation energies of H₂'s reaction with dangling bonds and of the H's loss, with zero-point terms, HSE06 was 0.35 eV off on average (16% of their size). That missed our marks, but beat predicting no change between like cases. The others' mean misses were: HISS 0.36 eV (17%), r²SCAN 0.39 eV (18%). At the Si and Ge of a channel, its barriers counted from H₂ in the gas were on average 0.33 eV too low (21%), and its energies to free an H atom 0.48 eV too high (18%). Some of the measured barriers count from H₂ dissolved in the oxide, which could move that first error by 0.1 eV (6%) either way. Those are all in Si, SiGe, SiC or SiO₂, and no other material's, passivant's or step's energy was checked. r²SCAN's anharmonic X–H stretches were on average 2.6% from 12 measured ones, some of them on free surfaces. That failed our check, as it did no better between like cases than predicting no change. Against 10 measured levels of dangling bonds at Si and SiC under SiO₂, HSE06 was 0.58 eV off on average (28% of the gap). That failed our check, as it did no better between like cases than predicting no change. On Si its +1/0 levels were on average 0.31 eV too low (28%), and its 0/−1 levels 0.13 eV too high (12%). On SiC those of a C adatom over a second-layer C, which may not be the measured centre, were 2.01 eV too high (62%). Against 46 measured levels of main-group defects in bulk crystals, placed in the middle of such stacks' channels, HSE06 gave a value for 43, and was 0.13 eV off on average (7% of the gap). That missed our marks, but beat predicting no change between like cases. Against 24 measured levels of transition metals placed likewise, HSE06 was 0.18 eV off on average (13% of the gap). That passed our check. Against 9 measured levels in insulators, which are less surely assigned, HSE06 gave a value for 7, and was 0.54 eV off on average (8% of the insulator's calculated gap), mostly too low. That missed our marks, but beat predicting no change between like cases. Against 36 measured valence offsets at insulators, HSE06 was 0.73 eV off on average (36% of their size), mostly too low. That missed our marks, but beat predicting no change between like cases. HSE06's isotropic hyperfine couplings were a median of 22% from 9 measured ones. That missed our marks, but beat predicting no change between like cases. For amorphous Al₂O₃ on amorphous InGaZnO₄, the HSE06 barrier for holes from amorphous InGaZnO₄ into amorphous Al₂O₃, as a mean over its interfaces, is 1.21 eV (127%) under one laboratory's measurement, and has the opposite sign, so which side's band edge is the higher is probably wrong here."}, {"for": ["75%: a vacancy of O, with amorphous In₃GaZn₂O₈"], "about": "Plane-wave PAW DFT, with waves that fade out about a cutoff of 510 eV and end at 561, the one k-point (¼, ¼, ¼) and 0.01 eV of Gaussian smearing. The meta-GGA r²SCAN and the screened hybrid HSE06 each relaxed all the atoms, at a fixed lattice. The learned potential PET-MAD proposed the forms. Each defect is in its lowest held charge, and a group such as OH is whole unless a note says otherwise. A layer's band edges are calculated apart, in the same functional on a k-mesh, and lined up by the potential at its inner atoms. They are the bulk material's, and lack a thin layer's confinement, though a monolayer's are those of the lone sheet. A crystal's have r²SCAN's shift from spin–orbit coupling, which nothing else has, and a glass's lie in the tails of its bands. Against 10 measured activation energies of H₂'s reaction with dangling bonds and of the H's loss, with zero-point terms, HSE06 was 0.35 eV off on average (16% of their size). That missed our marks, but beat predicting no change between like cases. The others' mean misses were: HISS 0.36 eV (17%), r²SCAN 0.39 eV (18%). At the Si and Ge of a channel, its barriers counted from H₂ in the gas were on average 0.33 eV too low (21%), and its energies to free an H atom 0.48 eV too high (18%). Some of the measured barriers count from H₂ dissolved in the oxide, which could move that first error by 0.1 eV (6%) either way. Those are all in Si, SiGe, SiC or SiO₂, and no other material's, passivant's or step's energy was checked. r²SCAN's anharmonic X–H stretches were on average 2.6% from 12 measured ones, some of them on free surfaces. That failed our check, as it did no better between like cases than predicting no change. Against 10 measured levels of dangling bonds at Si and SiC under SiO₂, HSE06 was 0.58 eV off on average (28% of the gap). That failed our check, as it did no better between like cases than predicting no change. On Si its +1/0 levels were on average 0.31 eV too low (28%), and its 0/−1 levels 0.13 eV too high (12%). On SiC those of a C adatom over a second-layer C, which may not be the measured centre, were 2.01 eV too high (62%). Against 46 measured levels of main-group defects in bulk crystals, placed in the middle of such stacks' channels, HSE06 gave a value for 43, and was 0.13 eV off on average (7% of the gap). That missed our marks, but beat predicting no change between like cases. Against 24 measured levels of transition metals placed likewise, HSE06 was 0.18 eV off on average (13% of the gap). That passed our check. Against 9 measured levels in insulators, which are less surely assigned, HSE06 gave a value for 7, and was 0.54 eV off on average (8% of the insulator's calculated gap), mostly too low. That missed our marks, but beat predicting no change between like cases. Against 36 measured valence offsets at insulators, HSE06 was 0.73 eV off on average (36% of their size), mostly too low. That missed our marks, but beat predicting no change between like cases. HSE06's isotropic hyperfine couplings were a median of 22% from 9 measured ones. That missed our marks, but beat predicting no change between like cases."}], "members": [{"member": "50%: a vacancy of O, with amorphous InGaZnO₄", "note": "At mid-gap HSE06 has the charge +2 when bare, and +2 with the passivant.", "HSE06": 7.84, "HISS": 7.97, "r²SCAN": 8.21}, {"member": "75%: a vacancy of O, with amorphous In₃GaZn₂O₈", "note": "At mid-gap HSE06 has the charge +2 when bare, and +2 with the passivant.", "HSE06": 7.43, "HISS": 7.61, "r²SCAN": 7.81}], "agreement": {"margin": 0.05, "all methods": {"on_each_member's_sign": {"agree": 2, "disagree": 0}, "on_each_pair's_order": {"agree": 1, "disagree": 0}}, "HISS against HSE06": {"on_each_member's_sign": {"agree": 2, "disagree": 0}, "on_each_pair's_order": {"agree": 1, "disagree": 0}, "mean_difference": 0.155, "mean_absolute_difference_as_percent_of_the_mean_size": 2.0, "mean_absolute_difference_in_changes_between_members_as_percent_of_their_mean_size": 12.2}, "r²SCAN against HSE06": {"on_each_member's_sign": {"agree": 2, "disagree": 0}, "on_each_pair's_order": {"agree": 1, "disagree": 0}, "mean_difference": 0.375, "mean_absolute_difference_as_percent_of_the_mean_size": 4.9, "mean_absolute_difference_in_changes_between_members_as_percent_of_their_mean_size": 2.4}}}, {"quantity": "the energy that passivation takes up, in eV, with atoms exchanged with their elements and the Fermi level at mid-gap in the material that each member names", "methods_and_checks": [{"for": ["50%: a vacancy of O, with amorphous InGaZnO₄"], "about": "Plane-wave PAW DFT, with waves that fade out about a cutoff of 510 eV and end at 561, the one k-point (¼, ¼, ¼) and 0.01 eV of Gaussian smearing. The meta-GGA r²SCAN and the screened hybrid HSE06 each relaxed all the atoms, at a fixed lattice. The learned potential PET-MAD proposed the forms. Each defect is in its lowest held charge, and a group such as OH is whole unless a note says otherwise. A layer's band edges are calculated apart, in the same functional on a k-mesh, and lined up by the potential at its inner atoms. They are the bulk material's, and lack a thin layer's confinement, though a monolayer's are those of the lone sheet. A crystal's have r²SCAN's shift from spin–orbit coupling, which nothing else has, and a glass's lie in the tails of its bands. Against 10 measured activation energies of H₂'s reaction with dangling bonds and of the H's loss, with zero-point terms, HSE06 was 0.35 eV off on average (16% of their size). That missed our marks, but beat predicting no change between like cases. The others' mean misses were: HISS 0.36 eV (17%), r²SCAN 0.39 eV (18%). At the Si and Ge of a channel, its barriers counted from H₂ in the gas were on average 0.33 eV too low (21%), and its energies to free an H atom 0.48 eV too high (18%). Some of the measured barriers count from H₂ dissolved in the oxide, which could move that first error by 0.1 eV (6%) either way. Those are all in Si, SiGe, SiC or SiO₂, and no other material's, passivant's or step's energy was checked. r²SCAN's anharmonic X–H stretches were on average 2.6% from 12 measured ones, some of them on free surfaces. That failed our check, as it did no better between like cases than predicting no change. Against 10 measured levels of dangling bonds at Si and SiC under SiO₂, HSE06 was 0.58 eV off on average (28% of the gap). That failed our check, as it did no better between like cases than predicting no change. On Si its +1/0 levels were on average 0.31 eV too low (28%), and its 0/−1 levels 0.13 eV too high (12%). On SiC those of a C adatom over a second-layer C, which may not be the measured centre, were 2.01 eV too high (62%). Against 46 measured levels of main-group defects in bulk crystals, placed in the middle of such stacks' channels, HSE06 gave a value for 43, and was 0.13 eV off on average (7% of the gap). That missed our marks, but beat predicting no change between like cases. Against 24 measured levels of transition metals placed likewise, HSE06 was 0.18 eV off on average (13% of the gap). That passed our check. Against 9 measured levels in insulators, which are less surely assigned, HSE06 gave a value for 7, and was 0.54 eV off on average (8% of the insulator's calculated gap), mostly too low. That missed our marks, but beat predicting no change between like cases. Against 36 measured valence offsets at insulators, HSE06 was 0.73 eV off on average (36% of their size), mostly too low. That missed our marks, but beat predicting no change between like cases. HSE06's isotropic hyperfine couplings were a median of 22% from 9 measured ones. That missed our marks, but beat predicting no change between like cases. For amorphous Al₂O₃ on amorphous InGaZnO₄, the HSE06 barrier for holes from amorphous InGaZnO₄ into amorphous Al₂O₃, as a mean over its interfaces, is 1.21 eV (127%) under one laboratory's measurement, and has the opposite sign, so which side's band edge is the higher is probably wrong here."}, {"for": ["75%: a vacancy of O, with amorphous In₃GaZn₂O₈"], "about": "Plane-wave PAW DFT, with waves that fade out about a cutoff of 510 eV and end at 561, the one k-point (¼, ¼, ¼) and 0.01 eV of Gaussian smearing. The meta-GGA r²SCAN and the screened hybrid HSE06 each relaxed all the atoms, at a fixed lattice. The learned potential PET-MAD proposed the forms. Each defect is in its lowest held charge, and a group such as OH is whole unless a note says otherwise. A layer's band edges are calculated apart, in the same functional on a k-mesh, and lined up by the potential at its inner atoms. They are the bulk material's, and lack a thin layer's confinement, though a monolayer's are those of the lone sheet. A crystal's have r²SCAN's shift from spin–orbit coupling, which nothing else has, and a glass's lie in the tails of its bands. Against 10 measured activation energies of H₂'s reaction with dangling bonds and of the H's loss, with zero-point terms, HSE06 was 0.35 eV off on average (16% of their size). That missed our marks, but beat predicting no change between like cases. The others' mean misses were: HISS 0.36 eV (17%), r²SCAN 0.39 eV (18%). At the Si and Ge of a channel, its barriers counted from H₂ in the gas were on average 0.33 eV too low (21%), and its energies to free an H atom 0.48 eV too high (18%). Some of the measured barriers count from H₂ dissolved in the oxide, which could move that first error by 0.1 eV (6%) either way. Those are all in Si, SiGe, SiC or SiO₂, and no other material's, passivant's or step's energy was checked. r²SCAN's anharmonic X–H stretches were on average 2.6% from 12 measured ones, some of them on free surfaces. That failed our check, as it did no better between like cases than predicting no change. Against 10 measured levels of dangling bonds at Si and SiC under SiO₂, HSE06 was 0.58 eV off on average (28% of the gap). That failed our check, as it did no better between like cases than predicting no change. On Si its +1/0 levels were on average 0.31 eV too low (28%), and its 0/−1 levels 0.13 eV too high (12%). On SiC those of a C adatom over a second-layer C, which may not be the measured centre, were 2.01 eV too high (62%). Against 46 measured levels of main-group defects in bulk crystals, placed in the middle of such stacks' channels, HSE06 gave a value for 43, and was 0.13 eV off on average (7% of the gap). That missed our marks, but beat predicting no change between like cases. Against 24 measured levels of transition metals placed likewise, HSE06 was 0.18 eV off on average (13% of the gap). That passed our check. Against 9 measured levels in insulators, which are less surely assigned, HSE06 gave a value for 7, and was 0.54 eV off on average (8% of the insulator's calculated gap), mostly too low. That missed our marks, but beat predicting no change between like cases. Against 36 measured valence offsets at insulators, HSE06 was 0.73 eV off on average (36% of their size), mostly too low. That missed our marks, but beat predicting no change between like cases. HSE06's isotropic hyperfine couplings were a median of 22% from 9 measured ones. That missed our marks, but beat predicting no change between like cases."}], "members": [{"member": "50%: a vacancy of O, with amorphous InGaZnO₄", "note": "At mid-gap HSE06 has the charge +2 when bare, and +2 with the passivant.", "HSE06": -4.8, "HISS": -5.06, "r²SCAN": -5.02}, {"member": "75%: a vacancy of O, with amorphous In₃GaZn₂O₈", "note": "At mid-gap HSE06 has the charge +2 when bare, and +2 with the passivant.", "HSE06": -4.39, "HISS": -4.7, "r²SCAN": -4.62}], "agreement": {"margin": 0.05, "all methods": {"on_each_member's_sign": {"agree": 2, "disagree": 0}, "on_each_pair's_order": {"agree": 1, "disagree": 0}}, "HISS against HSE06": {"on_each_member's_sign": {"agree": 2, "disagree": 0}, "on_each_pair's_order": {"agree": 1, "disagree": 0}, "mean_difference": -0.285, "mean_absolute_difference_as_percent_of_the_mean_size": 6.2, "mean_absolute_difference_in_changes_between_members_as_percent_of_their_mean_size": 12.2}, "r²SCAN against HSE06": {"on_each_member's_sign": {"agree": 2, "disagree": 0}, "on_each_pair's_order": {"agree": 1, "disagree": 0}, "mean_difference": -0.225, "mean_absolute_difference_as_percent_of_the_mean_size": 4.9, "mean_absolute_difference_in_changes_between_members_as_percent_of_their_mean_size": 2.4}}}]}